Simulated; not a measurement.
{"film": "amorphous Ta₃N₅", "guest": "Cd", "method": "Plane-wave PAW DFT in our DFT code, at Γ, in fixed periodic cells with one added atom of the guest. Many starts were proposed by a learned potential, and r²SCAN found every structure here, with a cutoff of 330 eV, coarse grids and a held total spin. Energies are single points at those structures, with a free spin and the program's search for lower electronic states, in r²SCAN, r²SCAN+rVV10 and PBEsol at 570 eV, and in HSE06 and DD-PBE0 at 510 eV. (The cutoffs are smooth, and the program's warnings quote their upper ends, 10% higher.) Another method may prefer another site, spin or path than r²SCAN's. DD-PBE0 is PBE0 with 1/ε∞ of exact exchange, here 0.11. A full shell with a wide gap was tested for a magnetic state only in r²SCAN. There is no spin–orbit coupling, and no thermal or zero-point term. A cell's highest filled and lowest empty Kohn–Sham levels are given where they lie at the guest, shifted for its images, which can put them outside the gap.", "cells": "The film is modelled by 5 periodic cells, with no surface, which were chosen from 8 for a low energy and a wide gap. They were quenched from the melt, with springs to keep hot anions from pairing: 3 by the learned potential NEP89, under 1 GPa, at a median of about 40 K/ps and 2 by the learned potential PET-MAD-S 1.6 at a median of about 300 K/ps. The learned potential PET-MAD-S 1.6 then annealed each briefly and kept whichever of 230 or more local disturbances lowered it, and r²SCAN+rVV10 relaxed it to zero stress. This record uses 2 of them.", "check_against_measurements": "We found no measured energy of solution or charge level to check these against. Ten ions' bonds in silica, two silicate glasses and As₂Se₃ were a mean of 3.7% from those in X-ray absorption, and mostly too long, which missed our mark of 3%. The measured ions have compensating charges nearby, which these lack, and six are in a glass of another composition.", "known_errors": "Cells scatter by a median 0.14 eV, and in 10 trials another seed's first search moved the stablest energy by a mean of 0.15 eV (each about 6% of a typical one), and at worst by 0.65 eV. In cells four times as large, 9 energies at charge +1 moved by a mean of 0.02 eV (about 1%), 16 at +2 by 0.10 eV (2%), and 10 at higher charges by 0.25 eV (5%), and at worst by 0.53 eV. About a tenth of charged sites have a potential that is centred away from the guest, and can be further off. VASP's r²SCAN, at the same structures, differed from 21 energies of solution by a mean of 0.04 eV (1.5%). A search twice as hard found a site over 0.1 eV lower for 16 of 81 charges, and ended that much higher for 3. Real films have rarer and deeper sites, and other defects, than a few small cells do, and their density may differ.", "film_alone": {"atoms_in_a_cell": {"N": 70, "Ta": 42}, "density_g_per_cm3": 10.28, "r²SCAN_permittivity_at_Γ_as_a_median_of_three_cells": {"static": 42.15, "optical": 8.98}, "gap_at_Γ_eV": {"r²SCAN": 1.71, "r²SCAN+rVV10": 1.7, "PBEsol": 1.41, "HSE06": 2.33, "DD-PBE0": 2.14}}, "definitions": "An energy of solution is that of moving one atom from its own crystal (hcp Cd, relaxed in each semilocal method on a dense mesh), or from the vacuum, to the lowest site found in a cell. Any electrons go to or from the middle of that method's gap. A real contact sets another Fermi level, and each eV higher adds the charge × 1 eV, so a negative energy needn't mean that the metal dissolves. A charge is the whole cell's, and needn't be the guest's oxidation state. Its images are corrected by Kumagai and Oba's scheme. Charges from 0 to +2 were tried. A learned potential relaxed over 100 starts in a cell, in its voids and its bonds, and at each charge r²SCAN relaxed the lowest few and some others. In cell 2 r²SCAN also started from low sites found there for Mn. The guest replaces no atom, so a slow reaction with the film could end lower. A charge has values only if r²SCAN leaves no loose electron, hole or spin in the film in at least half of the cells, though the film's own bonds may take up or give a pair of electrons. A level under 0 or over the gap lies in a band. Two of the film's atoms count as bonded up to 0.33 Å over their covalent radii's sum, unless both are Si, Ge, B or P and they share two or more N, O or C neighbours. A bond is listed as broken or made only if their distance also changes by over 0.5 Å, and a metal's contacts with metals, Si or Ge aren't listed.", "stablest_charge_at_mid-gap": {"r²SCAN": "+2", "r²SCAN+rVV10": "+2", "PBEsol": "+2", "HSE06": "+2", "DD-PBE0": "+2"}, "its_mean_energy_of_solution_eV": {"from_its_crystal": {"r²SCAN": -1.29, "r²SCAN+rVV10": -1.54, "PBEsol": -1.41}, "from_the_free_atom": {"r²SCAN": -2.36, "r²SCAN+rVV10": -2.87, "PBEsol": -2.61, "HSE06": -2.35, "DD-PBE0": -1.97}}, "methods_agree_on": {"the_sign_from_its_crystal": true, "the_sign_from_the_free_atom": true}, "by_charge": {"+2": {"mean_from_its_crystal_eV": {"r²SCAN": -1.29, "r²SCAN+rVV10": -1.54, "PBEsol": -1.41}, "mean_from_the_free_atom_eV": {"r²SCAN": -2.36, "r²SCAN+rVV10": -2.87, "PBEsol": -2.61, "HSE06": -2.35, "DD-PBE0": -1.97}, "r²SCAN_lowest_sites": {"cell 1": {"from_its_crystal_eV": -1.52, "charge_correction_in_that_eV": 0.2, "film's_bonds_changed": "none", "neighbours_Å": "N 2.20, N 2.25, N 2.33, N 2.57", "guest's_Bader_charge_e": 1.16, "cell's_moment_μB": 0, "atoms_within_3.6_Å_of_the_guest_xyz": "N 1.93 0.40 -0.96; N -0.31 -1.40 1.74; N -1.54 1.53 -0.84; N -2.24 -1.11 -0.60; Ta -2.93 0.57 0.17; N 1.35 2.56 0.95; N -2.26 0.73 1.98; Ta 0.43 -3.12 1.14; N -0.88 -3.24 -0.50; Ta 2.99 -1.32 -0.97; N 1.88 -2.87 -0.61; Ta 2.61 2.39 -0.60"}, "cell 2": {"from_its_crystal_eV": -1.07, "charge_correction_in_that_eV": 0.15, "film's_bonds_changed": {"broken": {"Ta–N": 18}, "made": {"Ta–N": 23}}, "neighbours_Å": "N 2.09, N 2.17, N 2.39, N 2.49", "guest's_Bader_charge_e": 1.16, "cell's_moment_μB": 0, "atoms_within_3.6_Å_of_the_guest_xyz": "N -0.70 -1.60 -1.14; N 0.88 1.50 1.29; N 2.23 -0.87 -0.07; N 0.65 -0.95 2.20; N -2.46 0.75 -1.14; N -1.83 -1.83 1.27; Ta -2.66 -1.28 -0.74; Ta -0.02 3.07 0.58; N -0.15 2.88 -1.37; Ta 0.80 -2.74 -1.50; Ta 2.93 1.06 1.13; Ta 0.54 0.88 3.27; Ta 2.13 -2.10 1.71; N -1.94 2.70 0.99"}}}}, "charges_with_no_value": {"0": "In r²SCAN an electron lies in the film, away from the guest, in most or all of the cells.", "+1": "In r²SCAN an electron lies in the film, away from the guest, in most or all of the cells."}, "doubts": ["Some of these results are doubtful; see the notes after them."], "notes_on_the_results": {"doubts": ["At charge +2 in cell 2, the film ends 0.21 eV lower in r²SCAN once the guest is taken out again, and that gain isn't counted."]}, "run_times": ["the guest's starting places, by geometry alone, 2 runs: 6 to 8 s each on 4 vCPUs (AMD EPYC 9755).", "relaxations with a learned potential, and not DFT, 12 runs (113 atoms): 7 to 19 s each on one shared H100.", "relaxations at each charge, in r²SCAN at the searches' cutoff, in our DFT code, 2 runs (113 atoms): 50 to 77 s each on one H100.", "single points in r²SCAN, then r²SCAN+rVV10, then PBEsol, with the search for lower states, in our DFT code, 4 runs (112 to 113 atoms): 168 to 282 s each on 8 vCPUs (AMD EPYC, AMD EPYC 9755).", "single points in HSE06, then DD-PBE0, with the search for lower states, in our DFT code, 2 runs (112 atoms): 21 to 22 s each on one H200.", "relaxations of the film with the guest taken out, in r²SCAN at the searches' cutoff, in our DFT code, 3 runs (112 atoms): 78 to 201 s each on 4 vCPUs (AMD EPYC 9755).", "single points in HSE06, then DD-PBE0, with the search for lower states, in our DFT code, 2 runs (113 atoms): 19 to 21 s each on one H100.", "relaxations at each charge, in r²SCAN at the searches' cutoff, in our DFT code (113 atoms): 77 s on 4 vCPUs (AMD EPYC 9755).", "single points in r²SCAN, with the search for lower states, in our DFT code, 2 runs (112 atoms): 214 to 277 s each on 8 vCPUs (AMD EPYC 9755).", "the free atom in r²SCAN, in our DFT code (1 atoms): 21 s on 8 vCPUs (AMD EPYC).", "the free atom in r²SCAN+rVV10, in our DFT code (1 atoms): 33 s on 8 vCPUs (AMD EPYC).", "the free atom in PBEsol, in our DFT code (1 atoms): 8 s on 8 vCPUs (AMD EPYC).", "the free atom in HSE06, in our DFT code (1 atoms): 29 s on 8 vCPUs (AMD EPYC).", "the free atom in DD-PBE0, in our DFT code (1 atoms): 43 s on 8 vCPUs (AMD EPYC 9755).", "the guest's own crystal, relaxed in r²SCAN, in our DFT code (2 atoms): 21 s on 8 vCPUs (AMD EPYC).", "the guest's own crystal, relaxed in r²SCAN+rVV10, in our DFT code (2 atoms): 26 s on 8 vCPUs (AMD EPYC).", "the guest's own crystal, relaxed in PBEsol, in our DFT code (2 atoms): 16 s on 8 vCPUs (AMD EPYC)."]}